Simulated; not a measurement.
{"formula": "MgPu2Br6", "space_group": "C2/m", "property": "magnetic ground state among collinear orders", "method": {"name": "r²SCAN+rVV10", "program": "dft", "known_error": "On compounds of Ce, Yb and the actinides in our tests, it told rightly whether a magnet has a net moment or is an antiferromagnet in 29 of 41, and gave moments to 30 of 43 that have no magnetic order."}, "notes": ["The moments are spins alone, and a site's is that within a sphere whose radius is about 0.4 of its atom's shortest bond.", "The values with spin–orbit coupling rest on a further run, with no atom moved and the spins started along c. All the others leave it out. A small change in an actinide's spin doesn't show that the coupling matters little.", "A partly filled 5f shell has several states in r²SCAN, and a calculation can end in one that is up to 0.1 eV per atom above the lowest, with another gap and another ranking of the magnetic orders. In our tests, r²SCAN put plutonium's dihalides, Pu₂Cl₅ and Pu₂Br₅ 50 to 150 meV per atom below mixtures of the metal and the trihalide. That is doubtful, since a study of the phase diagram of Pu and PuCl₃ found no lower chloride (Los Alamos report LADC-5728).", "The moments on plutonium are the spins alone, without the orbital moment, which opposes the spin and is usually as large or larger. The real moments on plutonium, and their order, may be quite different, or they may vanish. With five 5f electrons plutonium's real moment is about 1 μB at most, and with six it is zero, so a larger spin here doesn't mean a larger real moment.", "r²SCAN puts the filled 5f levels of plutonium too high and the empty ones too low, so the real gap may be much wider than r²SCAN's, as it was by 1.5 to 2 eV in our tests of three dioxides.", "The ground state's two gaps alone don't show whether spin–orbit coupling has inverted the bands."], "caution": "Some of these results are doubtful; see the notes after them.", "structure": {"cell": {"a": 15.332, "b": 3.89, "c": 9.582, "beta": 106.21}, "sites": [["Mg", "2a", 0, 0, 0], ["Pu", "4i", 0.3256, 0, 0.642], ["Br", "4i", 0.0207, 0, 0.2908], ["Br", "4i", 0.3147, 0, 0.3308], ["Br", "4i", 0.375, 0, 0.9712]], "relaxed_in": "r²SCAN+rVV10", "starting_structure": "a calculated one from the Alexandria database"}, "values": {"magnetic_order": "ferromagnetic", "kind_of_order_is_decided_in_this_method": false, "net_moment_μB_per_formula_unit": 12.0, "magnetisation_T": 0.51, "site_moments_μB": {"Pu": 5.26}, "with_spin_orbit": {"sizes_of_spin_moments_μB": {"Pu": 5.08}, "net_spin_moment_μB_per_formula_unit": 11.74}, "without_it_on_the_same_k_points": {"sizes_of_spin_moments_μB": {"Pu": 5.26}, "net_spin_moment_μB_per_formula_unit": 12.0}}, "ground_state": {"method": "r²SCAN+rVV10", "program": "dft", "energy_above_hull_meV_per_atom": 55}, "notes_on_the_results": {"notes": ["By their coarse meshes of k-points, the list's energies can be several meV off.", "The magnetic order is undecided, since the lowest states are too close to rank with confidence. One of them has opposed spins and no net moment, and the values are for another.", "This is the lowest state found from 13 collinear starts. The list's distances and energies, per Pu, are from rougher runs with fewer k-points, on the structure relaxed from parallel spins. With the full k-points, and relaxed only where that promised a gain, the best other state lies 0.6 meV per Pu higher. The list leaves out further states, from +73 up."]}}